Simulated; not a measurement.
{"formula": "LaPuO5", "space_group": "C2/c", "property": "orbital make-up of the electronic states", "method": {"name": "r²SCAN+U (U = 1 eV on Pu), with Löwdin's projections of the states", "program": "dft", "known_error": "We haven't tested it with a U on an f shell, and without a U another choice of orbitals often changes a share by 10 to 60% of itself, and typically moves a centre by 0.1 eV, or by 0.3 for an early metal's d and 0.7 for a metal's p."}, "notes": ["The DFT code projects the states on free atoms' orbitals, made orthogonal by Löwdin's method, and our own script averages over energy, so counts and shares are approximate.", "A shell's centre is the mean energy of the middle 80% of its filled states, over all its element's atoms, and its marks are the means around their 10% and 90% points. Its count includes its share of the bonds, so a formally empty shell has one too.", "What a shell has below the lowest energy that is counted, as in the 2s bands of N, O and F, is left out, so its count can be short.", "Energies are from the valence-band top, and states are counted down to −12 eV. A shell may have gaps between its marks, so its centre is a mean and needn't be a level. Weight in a distant band can pull a mark far out, and the centre too.", "The U lowers the filled states of the shell that it acts on and raises the empty ones, so these figures depend on its size.", "In reality the 5f states of Pu are much changed by spin–orbit coupling and by correlation, which are left out, so their figures are only a rough guide.", "The shares of the highest filled and the lowest empty state are means over any states that are degenerate with them. Those within 0.3 eV can differ, since a flatter band nearby can outweigh that state.", "The rest of the states lies in shells that aren't named, such as most elements' outer s, or in no orbital, as between the atoms. Most metals' empty p shells aren't projected on, so their neighbours' counts and shares take in part of that weight.", "The d shells of La and Pu are wide enough to take in part of the neighbours' states, so their weight in the filled states can be too high.", "The f shell of La is empty in the free atom, so its count is mixed in from other states, and its weight in the filled states depends much on the projection.", "The remaining notes are on the crystal's structure and ground state.", "With spin–orbit coupling a gap in r²SCAN+U is usually too narrow, so it needn't be nearer the real one than the gap without.", "r²SCAN+U can choose the wrong magnetic order, or give one to a crystal that really has none."], "caution": "The crystal's structure or ground state is in some doubt; see the notes after the results.", "values": {"filled_shells": {"La 5d": {"electrons_per_atom": 1.0, "centre_eV": -2.41, "lower_mark_eV": -3.8, "upper_mark_eV": -0.6}, "La 4f": {"electrons_per_atom": 0.2, "centre_eV": -1.54, "lower_mark_eV": -3.2, "upper_mark_eV": -0.3}, "Pu 6d": {"electrons_per_atom": 1.6, "centre_eV": -3.14, "lower_mark_eV": -3.7, "upper_mark_eV": -2.2}, "Pu 5f": {"electrons_per_atom": 4.7, "centre_eV": -1.8, "lower_mark_eV": -3.0, "upper_mark_eV": -0.6}, "O 2p": {"electrons_per_atom": 4.5, "centre_eV": -2.01, "lower_mark_eV": -3.5, "upper_mark_eV": -0.4}}, "shares_within_0.3_eV_of_the_valence_band_top_percent": {"O 2p": 81, "Pu 5f": 10, "La 5d": 2, "La 4f": 1, "the rest": 6}, "shares_within_0.3_eV_of_the_conduction_band_bottom_percent": {"Pu 5f": 78, "O 2p": 17, "La 5d": 2, "La 4f": 1, "the rest": 3}, "shares_of_the_highest_filled_state_percent": {"O 2p": 74, "Pu 5f": 16, "the rest": 10}, "shares_of_the_lowest_empty_state_percent": {"Pu 5f": 85, "O 2p": 9, "La 5d": 5, "the rest": 2}}, "structure": {"cell": {"a": 9.489, "b": 6.686, "c": 8.243, "beta": 115.77}, "sites": [["La", "4e", 0, 0.455, 0.25], ["Pu", "4a", 0, 0, 0], ["O", "4e", 0, 0.0939, 0.25], ["O", "8f", 0.0047, 0.294, 0.968], ["O", "8f", 0.2169, 0.0076, 0.6102]], "relaxed_in": "r²SCAN+U (U = 1 eV on Pu)", "starting_structure": "a calculated one from the Alexandria database"}, "ground_state": {"method": "r²SCAN+U", "program": "dft", "energy_above_hull_meV_per_atom": 98, "magnetic_order": "antiferromagnetic"}, "notes_on_the_results": {"notes": ["The remaining notes are on the crystal's structure and ground state.", "The ground state's moments on plutonium are the spins alone, without the orbital moments that spin–orbit coupling brings. The real moments on plutonium, and their order, may be quite different, or they may vanish.", "The electrons with a U may settle in several states, and this is the lowest that a search found in this cell."]}, "run_times": {"this_property": ["r²SCAN+U single point with density of states (28 atoms, 60 k-points, 480-point k-mesh for the density of states, spin-polarised): 4.5 min on 16 vCPUs (AMD EPYC)."]}}